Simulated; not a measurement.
{"formula": "MnSn2I6", "space_group": "P-31m", "property": "band gap", "method": {"name": "HSE06, without phonons or spin–orbit coupling, but for the values that name the coupling", "program": "dft", "known_error": "We have no test on such magnets, and in our tests on 44 magnetic insulators of 3d metals HSE06 missed the measured gap by 0.7 eV on average."}, "notes": ["Whether the gap is direct is judged in the zone of the magnetic cell, which is twice as large as the crystal's primitive cell and folds its bands.", "Excitations within a partly filled d shell can absorb light far below this gap.", "That is with the moments along c, and is only an estimate, since a magnet's band edges may be other states in the two methods.", "The remaining notes are on the crystal's structure and ground state.", "r²SCAN+U+rVV10 can choose the wrong magnetic order, or give one to a crystal that really has none."], "caution": "The crystal's structure or ground state is in some doubt; see the notes after the results.", "values": {"band_gap_eV": 2.67, "gap_type": "direct", "least_direct_gap_eV": 2.67, "band_gap_with_spin_orbit_eV": 2.57, "sizes_of_the_largest_moments_within_atomic_spheres_μB": {"Mn": 4.64}}, "structure": {"cell": {"a": 7.619, "c": 6.951}, "sites": [["Mn", "1a", 0, 0, 0], ["Sn", "2c", "1/3", "2/3", 0], ["I", "6k", 0.3101, 0, 0.2536]], "relaxed_in": "r²SCAN+U+rVV10 (U = 1.7 eV on Mn)", "starting_structure": "a calculated one from the Alexandria database"}, "ground_state": {"method": "r²SCAN+U+rVV10", "program": "dft", "energy_above_hull_meV_per_atom": 10, "band_gap_eV": 2.3, "band_gap_with_spin_orbit_eV": 2.19, "magnetic_order": "antiferromagnetic"}, "notes_on_the_results": {"notes": ["The gap with spin–orbit coupling is HSE06's, less the 0.10 eV that the coupling takes from the gap in r²SCAN+U+rVV10 on this structure.", "The remaining notes are on the crystal's structure and ground state.", "The ground state's band edges weren't searched for again with spin–orbit coupling, so its gap with that may be too wide."]}, "run_times": {"this_property": ["HSE06 single point with band energies (18 atoms, 12 k-points, bands at 6 k-points, spin-polarised): 90 s on 32 vCPUs (AMD EPYC).", "PBEsol+U single point (18 atoms, 6 k-points, spin-polarised): 8 s on 4 vCPUs (Intel Xeon 6975P-C).", "HSE06 single point (18 atoms, 12 k-points, spin-polarised): 2.0 min on 32 vCPUs (AMD EPYC).", "Together these used 1.9 vCPU-hours."]}}